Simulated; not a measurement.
{"formula": "Rb6Au3ICl2", "space_group": "C2/m", "property": "orbital make-up of the electronic states", "method": {"name": "r²SCAN+rVV10, with Löwdin's projections of the states", "program": "our DFT code", "known_error": "In our tests on 61 crystals, our DFT code and VASP agreed within 0.05 eV on a centre and 1 point on a share nine times in ten, but another choice of orbitals often changes a share by 10 to 60% of itself, and typically moves a centre by 0.1 eV, or by 0.3 for an early metal's d and 0.7 for a metal's p."}, "notes": ["Our DFT code projects the states on free atoms' orbitals, made orthogonal by Löwdin's method, and our own script averages over energy, so counts and shares are approximate.", "A shell's centre is the mean energy of the middle 80% of its filled states, over all its element's atoms, and its marks are the means around their 10% and 90% points. Its count includes its share of the bonds, so a formally empty shell has one too.", "Energies are from the valence-band top, and states are counted down to −12 eV, or −17 for Rb 4p, I 5p and Cl 3p. A shell may have gaps between its marks, so its centre is a mean and needn't be a level. Weight in a distant band can pull a mark far out, and the centre too.", "The shares of the highest filled and the lowest empty state are means over any states that are degenerate with them. Those within 0.3 eV can differ, since a flatter band nearby can outweigh that state.", "These states are calculated without spin–orbit coupling, which would split Au 5d, I 5p and Rb 4p.", "The remaining notes are on the crystal's structure and ground state.", "In our tests on compounds of Rh, Ir, Pd, Pt or Au with oxygen or a halogen, the gap in r²SCAN+rVV10 was typically 30 to 50% narrower than HSE06's, which may itself be too wide."], "caution": "Some of these results are doubtful; see the notes after them.", "structure": {"cell": {"a": 21.1, "b": 4.807, "c": 9.727, "beta": 104.02}, "sites": [["Rb", "4i", 0.1698, 0, 0.0746], ["Rb", "4i", 0.1734, 0, 0.5981], ["Rb", "4i", 0.4919, 0, 0.2329], ["Au", "2a", 0, 0, 0], ["Au", "4i", 0.339, 0, 0.6714], ["I", "2c", 0, 0, 0.5], ["Cl", "4i", 0.3302, 0, 0.1627]], "relaxed_in": "r²SCAN+rVV10", "starting_structure": "a calculated one from the Alexandria database"}, "values": {"filled_shells": {"Rb 4p": {"electrons_per_atom": 6.0, "centre_eV": -9.87, "lower_mark_eV": -10.0, "upper_mark_eV": -9.8}, "Au 5d": {"electrons_per_atom": 10.0, "centre_eV": -1.12, "lower_mark_eV": -1.3, "upper_mark_eV": -1.0}, "I 5p": {"electrons_per_atom": 5.7, "centre_eV": -1.12, "lower_mark_eV": -1.5, "upper_mark_eV": -0.6}, "Cl 3p": {"electrons_per_atom": 5.8, "centre_eV": -1.94, "lower_mark_eV": -2.1, "upper_mark_eV": -1.8}}, "shares_within_0.3_eV_of_the_valence_band_top_percent": {"I 5p": 3, "Au 5d": 2, "Cl 3p": 1, "the rest": 94}, "shares_within_0.3_eV_of_the_conduction_band_bottom_percent": {"Cl 3p": 1, "the rest": 98}, "shares_of_the_highest_filled_state_percent": {"Au 5d": 1, "the rest": 99}, "shares_of_the_lowest_empty_state_percent": {"the rest": 100}}, "ground_state": {"method": "r²SCAN+rVV10", "program": "our DFT code", "energy_above_hull_meV_per_atom": 73, "magnetic_order": "none"}, "notes_on_the_results": {"notes": ["The highest energy at which Rb 4p holds most of the states is −9.57 eV, and the next band begins 7.35 eV above that.", "The rest of the states lies in shells that aren't named, such as most elements' outer s, or in no orbital, as between the atoms. At the valence-band top and conduction-band bottom it is so large that the named shells are a poor description. Most metals' empty p shells aren't projected on, so their neighbours' counts and shares take in part of that weight."]}, "run_times": {"this_property": ["Our DFT code, r²SCAN+rVV10 single point with density of states (12 atoms, 108 k-points, 864-point k-mesh for the density of states): 2.0 min on 16 vCPUs (Intel Xeon)."]}}